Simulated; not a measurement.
{"formula": "Hg2SnSe4", "space_group": "I-4", "property": "band gap", "method": {"name": "HSE06, without phonons or spin–orbit coupling, but for the values that name the coupling", "program": "dft", "known_error": "In our tests on 150 semiconductors to which it gave 1 to 4 eV, HSE06 missed the measured gap by 0.3 eV on average, and was up to about 1 eV too narrow in ionic ones."}, "notes": ["The change that spin–orbit coupling makes to the gap is from HSE06 made self-consistent with it.", "In our tests on 16 gaps under 4 eV, HSE06 with the coupling was 0.2 eV narrower than measured on average, and it can be 1 eV narrower in an ionic crystal."], "values": {"band_gap_eV": 1.01, "gap_type": "direct", "valence_top_at": "Γ", "conduction_bottom_at": "Γ", "least_direct_gap_eV": 1.01, "band_gap_with_spin_orbit_eV": 0.87, "least_direct_gap_with_spin_orbit_eV": 0.87}, "structure": {"cell": {"a": 5.821, "c": 11.62}, "sites": [["Hg", "2a", 0, 0, 0], ["Hg", "2c", 0, 0.5, 0.25], ["Sn", "2b", 0, 0, 0.5], ["Se", "8g", 0.2069, 0.2734, 0.637]], "relaxed_in": "r²SCAN+rVV10", "starting_structure": "a measured one from the Crystallography Open Database"}, "ground_state": {"method": "r²SCAN+rVV10", "program": "dft", "energy_above_hull_meV_per_atom": 12, "band_gap_eV": 0.56, "band_gap_with_spin_orbit_eV": 0.45, "magnetic_order": "none"}, "run_times": {"this_property": ["HSE06 single point with band energies (7 atoms, 75 k-points, bands at 3 k-points): 26 s on 16 vCPUs (AMD EPYC).", "HSE06 single point (7 atoms, 16 k-points): 7 s on 16 vCPUs (AMD EPYC).", "HSE06+SOC single point (7 atoms, 16 k-points): 32 s on 16 vCPUs (AMD EPYC).", "Together these used 17 vCPU-minutes."]}}